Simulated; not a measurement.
{"formula": "Ba3Sr3NbO8", "space_group": "R-3m", "property": "relaxed structure and formation energy", "method": {"name": "r²SCAN", "program": "dft", "known_error": "On oxides and halides in our tests, it missed measured formation enthalpies by 0.07 eV per atom and volumes by 1% on average. Its competing phases and elements may have used any of our builds. Put on one zero, their energies agreed within 0.13 meV per atom in nine of ten, but about one magnetic run in fifty ended in another state."}, "notes": ["A learned potential took the relaxation's first steps, and DFT finished it. No distortion of lower symmetry was looked for, except any that an order of spins or orbitals brings, so the crystal may be unstable against one.", "The hull is built from a list of measured and predicted phases of these elements, in the same method. Most of those were relaxed by a learned potential and then loosely by DFT, which in a few left the potential's cell as it was.", "In our tests the cohesive energies of 22 transition metals missed by 0.4 eV per atom on average, and a compound carries its elements' errors in proportion.", "The states at the Fermi level are averaged over about 0.1 eV.", "A label such as O1 counts that element's sites, in the structure's order.", "The formation energy is relative to bcc Ba, fcc Sr (ferromagnetic in r²SCAN, unlike the real metal; the moments lower that metal by about 8 meV per Sr atom), bcc Nb and O₂ molecules.", "Our list of phases has no other structure of this formula, so none was compared.", "Without a U, r²SCAN can turn an insulating oxide or halide with moments into a metal.", "r²SCAN can give a metal moments that are too large, or that the real one lacks, and can choose the wrong order."], "caution": "Some of these results are doubtful; see the notes after them.", "structure": {"cell": {"a": 7.274, "c": 18.722}, "sites": [["Ba", "9d", 0.5, 0, 0.5], ["Sr", "9e", 0.5, 0, 0], ["Nb", "3a", 0, 0, 0], ["O", "6c", 0, 0, 0.2573], ["O", "18h", 0.1322, 0.8678, 0.0612]], "relaxed_in": "r²SCAN", "before_relaxation": {"source": "a calculated one from the Alexandria database", "space_group": "R-3m", "cell": {"a": 7.346, "c": 18.837}, "sites": [["Ba", "9d", 0.5, 0, 0.5], ["Sr", "9e", 0.5, 0, 0], ["Nb", "3a", 0, 0, 0], ["O", "6c", 0, 0, 0.2582], ["O", "18h", 0.1345, 0.8655, 0.0619]]}}, "values": {"formation_energy_eV_per_atom": -2.882, "energy_above_hull_meV_per_atom": 90, "cohesive_energy_eV_per_atom": 5.59, "band_gap_eV": 0.0, "states_at_fermi_level_per_eV_per_atom": 0.21, "unenhanced_sommerfeld_coefficient_mJ_per_K2_per_mol_of_atoms": 0.5, "density_g_per_cm3": 5.2, "volume_Å3_per_atom": 19.06, "magnetic_order": "ferromagnetic", "kind_of_order_is_decided_in_this_method": false, "net_moment_μB_per_formula_unit": 0.81, "dimensions_of_bonding": 3, "is_polar": false, "nearest_neighbours_Å": {"Nb–O": 2.02, "Sr–O": 2.54, "Ba–O": 2.7}, "neighbours": {"Ba": "6 O (2 at 2.70 and 4 at 2.75 Å)", "Sr": "6 O (2 at 2.54 and 4 at 2.61 Å)", "Nb": "6 O at 2.02 Å [NbO₆ octahedron]", "O1": "3 Sr at 2.54 Å and 3 Ba at 2.70 Å", "O2": "1 Nb at 2.02 Å, 2 Sr at 2.61 Å and 2 Ba at 2.75 Å"}, "shortest_distances_of_other_pairs_Å": {"Ba–Ba": 3.64, "Sr–Sr": 3.64, "Sr–Nb": 3.64, "Ba–Sr": 3.76, "Ba–Nb": 3.76}, "lowest_mixture_of_other_formulas": [{"formula": "Ba6Nb2O11", "space_group": "P1", "share_of_atoms": 0.507, "formation_energy_eV_per_atom": -3.081, "structure_is_by_analogy": true}, {"formula": "SrO", "space_group": "Fm-3m", "share_of_atoms": 0.4, "formation_energy_eV_per_atom": -2.976, "structure_is_from": "the Materials Project"}, {"formula": "BaO", "space_group": "Fm-3m", "share_of_atoms": 0.08, "formation_energy_eV_per_atom": -2.759, "structure_is_from": "the Materials Project"}, {"formula": "Nb", "share_of_atoms": 0.013}], "energy_above_that_mixture_meV_per_atom": 90}, "notes_on_the_results": {"notes": ["Through its 6 O, Ba shares edges with 4 Ba, 4 Sr and 2 Nb, and corners with 6 Sr. Through its 6 O, Sr shares edges with 4 Ba, 4 Sr and 2 Nb, and corners with 6 Ba. Through its 6 O, Nb shares edges with 6 Ba and 6 Sr.", "The magnetic order is undecided, since no order with opposed spins was tried.", "Its Fermi level lies about 1.0 eV above a gap of about 2.8 eV, with 1 electron between them for every 15 atoms."]}, "run_times": {"relaxation_and_ground_state": ["The learned potential PET-MAD, first guess at the structure, which DFT may not use (15 atoms): 16 s on 4 vCPUs (Intel Xeon).", "r²SCAN single point, 4 runs (15 atoms): from 9 s (100 k-points, light settings) to 20 s (50 k-points, spin-polarised) on 4 vCPUs (AMD EPYC), summing to 61 s.", "r²SCAN single point, 2 runs (15 atoms, 7×7×7 k-mesh): 8 s and 14 s (spin-polarised) on 16 vCPUs (AMD EPYC).", "r²SCAN relaxation, 2 runs (15 atoms, 5×5×5 k-mesh, 5 steps): 11 s and 14 s (spin-polarised) on 16 vCPUs (AMD EPYC).", "r²SCAN single point with band energies, 3 runs (15 atoms, 7×7×7 k-mesh, spin-polarised): from 18 s (bands at 19 k-points) to 24 s (bands at 101 k-points) on 16 vCPUs (AMD EPYC), summing to 64 s.", "Together these used 35 vCPU-minutes."]}}